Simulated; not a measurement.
{"fragment": "SiHCl2", "formula": "SiHCl2", "covered_by": "(Cp)*, 3 in the cell, or 1.9 a nm²", "abbreviations": {"Cp": "cyclopentadienyl, C5H5"}, "face": "NiSi(111)", "about": "Part of a network of reactions for the thermal atomic layer deposition of NiSi on itself. The slab was cut from the crystal at rev-vdW-DF2's lattice (a = 5.156, b = 3.364, c = 5.600 Å), and is 8.2 Å thick, with its lowest 57% of atoms held and Ni and Si outermost. In rev-vdW-DF2 it had the lowest surface energy, by only 1 to 3%, of 39 endings of 9 low-index faces that aren't polar, each in its smallest cell, at chemical potentials midway between those of the film's equilibria with its two neighbouring solids. In rev-vdW-DF2's tests of this slab with Cl, CO and an adatom, a finer k-mesh than the energies' moved an energy of adsorption by up to 0.01 eV (0.8%), a wider cell (where the site was the same) by 0.009 eV (0.7%), and more held layers by 0.03 eV (2.3%), where the percentages are of those energies' mean size.", "method": "Plane-wave PAW DFT in our DFT code. rev-vdW-DF2 made the structures and vibrations, from starts that learned potentials proposed, and r²SCAN+rVV10, optB88-vdW and RPBE are single points on those structures. optB88-vdW is close kin to rev-vdW-DF2, so their agreement shows little. RPBE has no dispersion, so it binds large fragments too weakly, to the slab and to each other. A star marks what is adsorbed. Energies are electronic, with no zero-point energy unless they say so. PET-MAD ran with D3 dispersion. The slab is Ni56Si64, with its lowest 68 atoms held, in a cell of 1.54 nm² by 25 Å, with a dipole correction. Its k-mesh is 2×2 shifted for structures and 3×3 shifted for energies, which are extrapolated from a Gaussian smearing of 0.2 eV. Each energy had a search for lower electronic states. rev-vdW-DF2's also tested for a magnet, and the other methods have spin only where it found one. In a bond or a structure the slab's atoms are marked (s) and the layer's (l), and z is from the slab's highest atom under the layer alone. Atoms count as bonded within 1.22 times the sum of their covalent radii plus 0.1 Å, and hollows of different stacking aren't told apart. Wavenumbers are with the slab held still, so by the reduced mass the stretch of a bond to one of its atoms is too low, by up to about half where that atom is much the lighter. The layer is held still too, so the stretch of a heavy atom's bond to one of its light atoms can be several times too low. The layer's copies are spectators, and whatever the equation names is added to them. Every structure has that same count, which stay whole on the slab but are arranged anew, and its energy is taken against the layer alone, as its own search arranged it, which needn't be the lowest way. What is added can squeeze the spectators into the rest of a small cell, which can cost more than on a wide face at this coverage. Only a metal atom that is added, bare or in a complex, may bond to spectators, and not if one of its ligands is their like. Any other bond to one counts as another species, and so as another step. Whether such a layer would form, or last at a process's temperature, isn't tested here.", "the_layer_alone_in_rev-vdW-DF2": {"copies_by_their_bonds": {"C to 1 Si (×3)": 3}}, "known_errors": ["Against 9 binding energies of H, O and small molecules on Ru, Rh and Ir, derived from measurements, the mean absolute error was 0.33 eV (29% of the mean size) in rev-vdW-DF2, 0.49 (43%) in r²SCAN+rVV10, 0.33 (29%) in optB88-vdW and 0.29 (25%) in RPBE. In rev-vdW-DF2, all of them were too strong. RPBE's error is mostly that of NH₃ and two alkanes, which it binds too weakly or not at all. In rev-vdW-DF2, 7 differences between them of over 0.2 eV (0.61 on average) were 25% off, and 100% had the right sign. So rev-vdW-DF2 missed our pass mark (0.2 eV and 25%, with differences under 50% off and 85% right in sign). Trends between faces are barely tested. No measured case had a halogen, a precursor or a large ligand, or was on Mo or a compound.", "That check is of clean faces. Among spectators only two values were checked, water's binding among O on Ru and CO's barrier to burning among O on Rh (with 0.44 of a layer, against the measured 0.5), and the mean absolute error was 0.18 eV (20% of the mean size) in rev-vdW-DF2, 0.33 (37%) in r²SCAN+rVV10, 0.18 (21%) in optB88-vdW and 0.27 (30%) in RPBE. These are too few for a pass.", "A lower arrangement may exist. A fragment that is no step's reactant has seldom had such a start.", "Of 161 random states and tops on covered faces, a search twice as long from another seed found one lower by over 0.1 eV for 29 (18%), by 1.12 eV at most, and only a higher one for 25. It found one for 1 of the 2 that had none.", "In 14 random cases with no spin in the narrower cells, VASP's r²SCAN+rVV10 gave the saddles' heights over their two ends within 0.008 eV of this program's on average (1.0% of their mean size), and 0.04 eV at worst."], "search": "The learned potential PET-MAD relaxed 120 starts, and then 64 changes to the lowest. Some were set aside, as it bonded to a spectator (9 starts); it broke up (5 starts). Another learned potential relaxed the lowest again. DFT relaxed 4 of the proposed structures.", "reaction": "2 HCl(g) + SiH4(g) → SiHCl2* + 2.5 H2(g)", "its_energy_eV": {"covered": {"rev-vdW-DF2": -2.82, "r²SCAN+rVV10": -2.98, "optB88-vdW": -2.94, "RPBE": -1.92, "range": "1.06 eV, 40% of their mean size (0.16 eV without RPBE)", "signs": "agree"}, "clean": {"rev-vdW-DF2": -2.65, "r²SCAN+rVV10": -2.81, "optB88-vdW": -2.76, "RPBE": -1.89}}, "rise_from_the_clean_face_eV": {"rev-vdW-DF2": -0.17, "r²SCAN+rVV10": -0.17, "optB88-vdW": -0.19, "RPBE": -0.02, "range": "0.17 eV, 124% of their mean size (0.02 eV without RPBE)", "signs": "too near zero to tell"}, "in_rev-vdW-DF2": {"bonded": "Si to 1 Si", "bonded_on_the_clean_face": "Si to 1 Si", "bonds_to_the_slab_Å": {"Si2–Si(s)": [2.35]}, "own_bonds_Å": {"Cl1–Si2": 2.11, "Si2–H3": 1.49, "Si2–Cl4": 2.1}, "bader_charge_e": -0.36, "bader_charges_e": {"Cl1": -0.75, "Si2": 1.78, "H3": -0.64, "Cl4": -0.76}, "work_function_eV": {"the_layer_alone": 3.72, "with_it": 4.13}, "wavenumbers_cm-1": "21 41 62 96 106 184 279 457 481 695 729 2147", "to_the_nearest_spectators_Å": ["Cl1–H(l) 2.65", "Cl1–H(l) 2.84", "Cl4–H(l) 3.03"], "structure_Å": "Cl1 0.00 0.00 3.32; Si2 -0.22 -1.82 2.28; H3 -1.59 -2.26 2.66; Cl4 1.08 -3.17 3.23; Si(s) 0.35 -1.81 -0.01; H(l) 2.05 1.11 2.06; H(l) -1.04 2.49 2.44; H(l) 3.25 -4.95 2.08"}, "notes": ["Some of the clean face's values are from a cell of another width."], "run_times": ["a search for a fragment's layers with the learned potential PET-MAD (200 atoms): 3,803 s on 16 vCPUs (AMD EPYC).", "anneals by molecular dynamics, and relaxations with a learned potential, and not DFT (150 atoms): 98 s on one shared H100.", "relaxations with a learned potential, and not DFT, 2 runs (150 to 154 atoms): 2 s each on one shared H100.", "rev-vdW-DF2 relaxation of a slab in our DFT code, 8 runs (150 to 154 atoms): 101 to 491 s each on 16 vCPUs (AMD EPYC, Intel Xeon).", "rev-vdW-DF2 single point on a slab in our DFT code, with a search for lower electronic states, 4 runs (150 to 154 atoms): 44 to 1,449 s each on 16 vCPUs (AMD EPYC, Intel Xeon).", "a search for a fragment's poses with the learned potential PET-MAD (124 atoms): 764 s on 16 vCPUs (Intel Xeon).", "a search for a fragment's poses among spectators with the learned potential PET-MAD (154 atoms): 755 s on 16 vCPUs (AMD EPYC).", "r²SCAN+rVV10 single point on a slab in our DFT code, with a search for lower electronic states, 2 runs (150 to 154 atoms): 278 to 733 s each on 16 vCPUs (AMD EPYC, Intel Xeon).", "optB88-vdW single point on a slab in our DFT code, with a search for lower electronic states, 2 runs (150 to 154 atoms): 192 to 288 s each on 16 vCPUs (Intel Xeon).", "RPBE single point on a slab in our DFT code, with a search for lower electronic states, 2 runs (150 to 154 atoms): 59 to 289 s each on 16 vCPUs (AMD EPYC, Intel Xeon).", "rev-vdW-DF2 force constants of an adsorbate by finite differences in our DFT code (154 atoms): 676 s on 16 vCPUs (AMD EPYC)."]}